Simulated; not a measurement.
{"formula": "Ca2Pt3Au4", "space_group": "Fmmm", "property": "optical response and colour of a metal", "method": {"name": "r²SCAN", "program": "dft", "known_error": "In our tests on 21 metals, its reflectance near 633 nm missed the measured one by 4 percentage points in the median, but by 19 to 28 in copper, TiN and AuAl₂, and in an earlier test by 38 in VN."}, "notes": ["The spectrum is that of independent particles, without local fields or spin–orbit coupling. The free electrons' damping isn't calculated, but taken as 0.1 eV. The transitions between bands are smeared by 0.1 eV, and their lifetimes, which would smooth peaks and dips, are left out.", "A reflectance is a flat surface's at normal incidence, and the colour is that of its mirror reflection in daylight. They and ε are means over polarisations. The film is free-standing and has that mean ε, and the sunlight is AM1.5G. The sphere is far smaller than the wavelength, and a value for a range is a mean over photon energy.", "r²SCAN puts the filled d bands of Au too high, so any transitions from them begin too low, in a true metal by some tenths of an eV.", "The lowest plasmon is taken as the first energy at which ε₁ rises through zero with an ε₂ under 2, or under 5 if that zero is sharp."], "values": {"unscreened_plasma_energy_of_free_electrons_eV": 4.24, "least_unscreened_plasma_energy_over_polarisations_eV": 3.99, "polarisation_of_plasmon_and_onset": "along b", "lowest_plasmon_eV": null, "interband_onset_eV": null, "reflectance_percent": {"450 nm": 56, "550 nm": 58, "633 nm": 59, "650 nm": 61}, "permittivity_at_633_nm": {"ε1": -5.8, "ε2": 20}, "interband_ε2": {"0.5 eV": 27, "0.75 eV": 52, "1 eV": 46, "1.25 eV": 32, "1.5 eV": 29, "2 eV": 19, "3 eV": 11, "5 eV": 5.4}, "plasmonic_quality_−ε1/ε2_at_633_nm": 0.29, "colour_CIELAB": {"L*": 81, "a*": 0, "b*": 2, "C*": 2}, "sunlight_absorbed_by_an_opaque_piece_percent": 39, "daylight_through_a_10_nm_film_percent": 24, "width_of_hyperbolic_range_eV": 0.0, "absorption_of_a_small_sphere_in_water_um2_per_um3": {"400 to 700 nm": 18, "700 to 1350 nm": 4.6}, "mean_interband_ε2_from_800_to_2500_nm": 40}, "structure": {"cell": {"a": 5.346, "b": 9.275, "c": 13.762}, "sites": [["Ca", "8i", 0, 0, 0.3731], ["Pt", "4a", 0, 0, 0], ["Pt", "8e", 0.25, 0.25, 0], ["Au", "16m", 0, 0.1593, 0.1731]], "relaxed_in": "r²SCAN", "starting_structure": "a calculated one from the Alexandria database"}, "ground_state": {"method": "r²SCAN", "program": "dft", "energy_above_hull_meV_per_atom": 2, "magnetic_order": "none"}, "notes_on_the_results": {"notes": ["The free electrons' plasma energy is 4.24 eV (4.2 along a, 4.5 along b and 4.0 along c). The plasmon is given for light polarised along b, where the crystal conducts best. That polarisation's ε₁ first rises through zero at 0.78 eV, but with an ε₂ of 39 that is too damped to count as a plasmon. That polarisation has no plasmon up to 24 eV.", "Up to 8 eV, the mean ε₂ of the transitions between bands has a local peak of 55 at 0.8 eV. For light polarised along b, the ε₂ of the transitions between bands is already over 1 at 0.3 eV, the lowest energy that is looked at, so no onset is given.", "At 633 nm, depending on the polarisation, it reflects 58% along a, 56% along b and 64% along c, a contrast of 7 points by the unrounded values.", "The absorption of a small sphere of it in water has no strong, clear peak between 0.5 and 5 eV, but rises to 71 μm² per μm³ by 5 eV. The sphere's plasmon needs ε₁ near −3.5 and a small ε₂.", "From 4.20 eV to 5.89 eV, ε₁ is negative for one polarisation and positive for another, and that is the widest of several such stretches. But to count as hyperbolic it has to be larger in size than ε₂ in both, and no such range is 0.05 eV wide. Within that stretch it comes nearest at 4.93 eV, where ε is 0.78 + 5.5i along a, −0.72 + 6.3i along b and −0.61 + 4.4i along c."]}, "run_times": {"this_property": ["r²SCAN single point with independent-particle optics (9 atoms, 384 k-points, 192-point k-mesh for the optics, 151 bands, k·p interpolation between the k-points): 1.8 min on 4 vCPUs (AMD EPYC)."]}}